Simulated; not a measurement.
{"formula": "LaP7", "space_group": "P2_1/c", "property": "surface energy and band edges", "of": {"face": "(0 1 1)", "termination": "P (out of LaP2), with half a plane of P at 0.72 Å, 2 P at 0.90 Å, LaP (out of LaP2) at 1.59 Å and 2 P at 2.16 Å beneath it as cut"}, "method": {"name": "r²SCAN on a slab, with HSE06 for the band edges that are marked so", "program": "dft", "known_error": "In our tests on ten faces, ionisation energies were on average 0.4 eV off in HSE06 and 0.8 in r²SCAN, and up to 1.1 and 1.7 too low (MgO), and seven faces' affinities 0.3 and 0.4 eV off on average, and up to 0.9 and 1.2; the surface energy is untested."}, "notes": ["The band edges are the crystal's own, and leave out the face's states in the gap.", "The cut isn't flat, but goes round some atoms.", "The cut breaks 10.0 La–P (3.19 to 3.27 Å) and 4.0 P–P (2.20 to 2.21 Å) bonds per nm², for the two new faces together.", "The slab is bare and stoichiometric. A learned potential (PET-OMat) chose its cut and starting positions, from which r²SCAN relaxed it, with its middle held. A reconstruction may have been missed."], "caution": "Some of these results are doubtful; see the notes after them.", "values": {"surface_energy_J_per_m2": 0.69, "ionisation_energy_eV": 5.39, "electron_affinity_eV": 4.33, "ionisation_energy_hse06_eV": 5.62, "electron_affinity_hse06_eV": 4.18, "gap_at_face_eV": 0.77, "filled_surface_states_above_valence_top_eV": 0.28, "tensile_surface_stress_averaged_over_directions_N_per_m": 1.4, "outer_atoms_move_out_from_slab_middle_A": {"P": 0.23}}, "structure": {"cell": {"a": 7.047, "b": 11.763, "c": 10.342, "beta": 129.55}, "sites": [["La", "4e", 0.1136, 0.1511, 0.2159], ["P", "4e", 0.1629, 0.0113, 0.5089], ["P", "4e", 0.2682, 0.6002, 0.6802], ["P", "4e", 0.2874, 0.7195, 0.2493], ["P", "4e", 0.2966, 0.6613, 0.0493], ["P", "4e", 0.3146, 0.0353, 0.9094], ["P", "4e", 0.3163, 0.189, 0.0286], ["P", "4e", 0.3621, 0.1136, 0.7375]], "relaxed_in": "r²SCAN", "starting_structure": "a calculated one from the Materials Project", "slab": {"atoms": 96, "thickness_A": 19.8, "surface_cell": {"a": 7.05, "b": 14.22, "gamma": 88.1}}}, "ground_state": {"method": "r²SCAN", "program": "dft", "energy_above_hull_meV_per_atom": 0, "magnetic_order": "none"}, "notes_on_the_results": {"notes": ["Relaxing forms new P–P bonds of 2.25 Å in place of severed ones.", "It moves P atoms by up to 1.3 Å, so the values are of a face that has rearranged, and may no longer end as it was cut.", "Another cut of this face gives 0.83 J/m².", "The remaining notes are on the crystal's structure and ground state.", "At its size, the gap in r²SCAN is typically 20 to 40% too narrow, by our tests, and can be under half the real one."]}, "run_times": {"this_property": ["The learned potential PET-OMat, first guess at the structure, which DFT may not use (32 atoms): 9 s on 4 vCPUs (AMD EPYC).", "The learned potential PET-OMat, screening and relaxations of candidate slabs, 4 runs (at most 128 atoms): from 2.6 min (1 face) to 11 min (13 faces) on 16 vCPUs (AMD EPYC), summing to 20 min.", "r²SCAN relaxation in a fixed cell, 8 runs (cell with vacuum): from 29 s (32 atoms, 9 k-points, 7 steps) to 2.1 min (64 atoms, 12 k-points, 8 steps) on 16 vCPUs (AMD EPYC), summing to 10 min.", "r²SCAN single point, 14 runs: from 11 s (32 atoms, 60 k-points) to 48 s (96 atoms, 8 k-points, cell with vacuum) on 16 vCPUs (AMD EPYC), summing to 6.0 min.", "r²SCAN single point (32 atoms, 9 k-points, cell with vacuum): 40 s on 4 vCPUs (AMD EPYC).", "r²SCAN single point with band energies, 5 runs: from 10 s (32 atoms, 24 k-points, bands at 1 k-point) to 1.7 min (96 atoms, 8 k-points, bands at 17 k-points, cell with vacuum) on 16 vCPUs (AMD EPYC), summing to 6.6 min.", "r²SCAN single point with band energies (32 atoms, 12 k-points, bands at 1 k-point): 16 s on 4 vCPUs (AMD EPYC).", "HSE06 single point with band energies (32 atoms, 24 k-points, bands at 3 k-points): 39 s on 32 vCPUs (AMD EPYC).", "HSE06 single point, 2 runs (64 atoms, 6 k-points, cell with vacuum): 67 to 70 min each on 32 vCPUs (AMD EPYC).", "HSE06 single point, 2 runs (cell with vacuum): 13 min (32 atoms, 9 k-points) and 54 min (64 atoms, 6 k-points) on 16 vCPUs (AMD EPYC).", "Together these used 103 vCPU-hours.", "These runs were for 4 cuts of its faces together."]}}